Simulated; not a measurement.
{"formula": "MgZrRuSn", "space_group": "F-43m", "property": "Mössbauer parameters", "of": {"nucleus": "119Sn"}, "method": {"name": "r²SCAN", "program": "dft", "known_error": "In our tests its isomer shifts missed 27 measured ones by 0.12 mm/s on average, and its splittings were typically a quarter off, and too large for tin(II)."}, "notes": ["The parameters are for atoms at rest. Velocities are for the γ ray of 23.87 keV.", "The isomer shift is against CaSnO₃ or SnO₂, from the density at the nucleus by a straight line that is fitted to the measured shifts of 27 sites. How well it ranks similar crystals hasn't been tested.", "The values leave out spin–orbit coupling.", "The remaining notes are on the crystal's structure and ground state.", "In an intermetallic compound, boride, carbide or silicide of a transition metal, the gap in r²SCAN can be too wide as well as too narrow."], "values": {"sites": {"Sn": {"isomer_shift_mm_per_s": 1.27, "quadrupole_splitting_mm_per_s": 0}}}, "structure": {"cell": {"a": 6.58}, "sites": [["Mg", "4a", 0, 0, 0], ["Zr", "4c", 0.25, 0.25, 0.25], ["Ru", "4b", 0.5, 0.5, 0.5], ["Sn", "4d", 0.75, 0.75, 0.75]], "relaxed_in": "r²SCAN", "starting_structure": "a calculated one from the Open Quantum Materials Database"}, "ground_state": {"method": "r²SCAN", "program": "dft", "energy_above_hull_meV_per_atom": 111, "magnetic_order": "none"}, "notes_on_the_results": {"notes": ["By Löwdin's projections, Sn's valence shell holds 1.34 s and 3.42 p electrons. These counts move charge from anions to cations, so they compare only between sites with like neighbours, and to about 0.03 electron. In a few test crystals an s electron was worth about +3.6 mm/s of shift, and a p electron −0.4."]}, "run_times": {"this_property": ["r²SCAN single point with electric field gradients (4 atoms, 8×8×8 k-mesh): 6 s on 4 vCPUs (AMD EPYC).", "r²SCAN single point (4 atoms, 8×8×8 k-mesh): 6 s on 4 vCPUs (AMD EPYC).", "Together these used 48 vCPU-seconds."]}}